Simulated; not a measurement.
{"formula": "LiMgVO4", "space_group": "Cmcm", "property": "Seebeck coefficient against doping and temperature", "of": {"carriers": "holes"}, "method": {"name": "Boltzmann equation at a constant relaxation time, on HSE06's bands with spin–orbit coupling, as our own script fitted them to its levels and r²SCAN's", "program": "The DFT code and BoltzTraP2 26.3.1", "known_error": "In our only tests with gaps over 1 eV in r²SCAN, on three oxides and TiCoSb, whose gaps reach 2.2 eV, it fell short of all 14 measured coefficients, typically by a third."}, "notes": ["BoltzTraP2 interpolated the bands from 121 k-points that symmetry leaves distinct, and misses further points near the edges by about 2 meV.", "Each mass is that of one parabolic band with as many holes and the same conductivity or Seebeck coefficient.", "The values without an axis are for grains of all orientations side by side.", "While one sign of carrier conducts, the coefficient depends on how the relaxation time changes with energy, and not on its length. The second set of values has scattering in proportion to the density of states, which in doped crystals missed measurements by more, nearly always falling short, and sometimes had the wrong sign.", "Doping only moves the Fermi level in the static crystal's bands, which is crude at 10²¹ per cm³. Phonon drag and polarons are left out, and whether the crystal can be so doped or so heated isn't calculated.", "The remaining notes are on the crystal's structure and ground state.", "In a chromate or an alkali metal's vanadate, the gap in r²SCAN can be too wide, as four were by 15 to 23% in our tests."], "values": {"net_doping_per_cm3": [1e+18, 1e+19, 1e+20, 1e+21], "seebeck_coefficient_microvolt_per_K": {"300 K": [599, 402, 217, 96], "600 K": [725, 527, 333, 166], "900 K": [792, 593, 397, 212]}, "seebeck_coefficient_with_scattering_by_density_of_states_microvolt_per_K": {"300 K": [527, 330, 146, 26], "600 K": [629, 432, 238, 80], "900 K": [698, 500, 305, 129]}, "seebeck_coefficient_by_axis_microvolt_per_K": {"a": {"300 K": [603, 406, 220, 98], "600 K": [730, 533, 339, 172], "900 K": [797, 599, 402, 217]}, "b": {"300 K": [597, 400, 217, 104], "600 K": [728, 530, 336, 166], "900 K": [790, 591, 394, 207]}, "c": {"300 K": [583, 386, 199, 70], "600 K": [689, 491, 297, 128], "900 K": [752, 554, 357, 174]}}, "conductivity_over_relaxation_time_1e18_per_ohm_m_s": {"300 K": [0.016, 0.16, 1.6, 14], "600 K": [0.014, 0.14, 1.4, 12], "900 K": [0.012, 0.12, 1.2, 11]}, "conductivity_over_relaxation_time_by_axis_1e18_per_ohm_m_s": {"a": {"300 K": [0.034, 0.34, 3.4, 30], "600 K": [0.03, 0.3, 3.0, 28], "900 K": [0.027, 0.27, 2.6, 25]}, "b": {"300 K": [0.0075, 0.075, 0.72, 6.6], "600 K": [0.0065, 0.065, 0.64, 5.9], "900 K": [0.0055, 0.055, 0.55, 5.1]}, "c": {"300 K": [0.0073, 0.073, 0.69, 4.7], "600 K": [0.0051, 0.051, 0.49, 3.7], "900 K": [0.0036, 0.036, 0.35, 2.9]}}, "fermi_level_below_the_valence_band_top_eV": {"300 K": [-0.11, -0.05, 0.02, 0.13], "600 K": [-0.29, -0.17, -0.05, 0.1], "900 K": [-0.51, -0.33, -0.15, 0.05]}, "conductivity_mass_in_electron_masses": {"300 K": [1.7, 1.7, 1.8, 2.1], "600 K": [2.0, 2.0, 2.0, 2.3], "900 K": [2.4, 2.4, 2.4, 2.6]}, "seebeck_mass_in_electron_masses": {"300 K": [2.3, 2.3, 2.4, 3.4], "600 K": [3.0, 3.0, 3.1, 3.6], "900 K": [3.4, 3.4, 3.4, 3.5]}, "highest_power_factor_over_relaxation_time_1e10_W_per_m_K2_s": {"300 K": 13, "600 K": 34, "900 K": 49}, "doping_at_that_power_factor_per_cm3": {"300 K": 1e+21, "600 K": 1e+21, "900 K": 1e+21}, "seebeck_coefficient_at_that_power_factor_microvolt_per_K": {"300 K": 96, "600 K": 166, "900 K": 212}, "with_a_coefficient_of_at_least_100_microvolt_per_K": {"highest_power_factor_over_relaxation_time_1e10_W_per_m_K2_s": {"300 K": 12}, "doping_at_that_power_factor_per_cm3": {"300 K": 9e+20}, "seebeck_coefficient_at_that_power_factor_microvolt_per_K": {"300 K": 101}}, "gap_of_these_bands_eV": 5.06}, "structure": {"cell": {"a": 5.624, "b": 8.571, "c": 6.216}, "sites": [["Li", "4c", 0, 0.3376, 0.25], ["Mg", "4a", 0, 0, 0], ["V", "4c", 0, 0.6455, 0.25], ["O", "8f", 0, 0.241, 0.5298], ["O", "8g", 0.2448, 0.5199, 0.25]], "relaxed_in": "r²SCAN", "starting_structure": "a measured one from the Crystallography Open Database"}, "ground_state": {"method": "r²SCAN", "program": "dft", "energy_above_hull_meV_per_atom": 0, "magnetic_order": "none"}, "notes_on_the_results": {"notes": ["The bands are r²SCAN's, corrected by a fit to HSE06's own levels at 42 k-points. Near the edges the fit misses a point that is left out of it by about 3 meV, on average.", "The bands have a gap of 5.06 eV, against a gap of 3.80 eV in r²SCAN with spin–orbit coupling.", "Within 0.3 eV of their top, the valence bands have maxima at the zone-boundary point k = (0, 1, 0) (one valley), at the zone-boundary point k = (0, 1, 0) (one valley, 0.11 eV lower) and at Γ (one valley, 0.27 eV lower). Here k is in the reciprocal axes of the conventional cell. Valleys with a barrier of under 15 meV between them count as one.", "The highest power factor is sought among the dopings of 10¹⁷ to 10²¹ per cm³ that give the coefficient the carriers' own sign, and leave the Fermi level within 0.5 eV of the gap. At 300, 600 and 900 K it is still rising at one of those limits. At 300 K its coefficient is under 100 μV/K in size, so the carriers' own conduction of heat would leave a poor thermoelectric."]}, "run_times": {"this_property": ["r²SCAN+SOC single point with band energies, 3 runs (14 atoms, 60 k-points): from 10 s (bands at 12 k-points) to 17 s (bands at 101 k-points) on 16 vCPUs (AMD EPYC), summing to 41 s.", "Gaussian-process model of a hybrid's correction to the bands, 3 runs: 1 to 2 s each on 4 vCPUs (AMD EPYC), summing to 5 s.", "HSE06+SOC single point with band energies, 2 runs (14 atoms, 36 k-points, light settings): 58 s (bands at 12 k-points) and 61 s (bands at 18 k-points) on 16 vCPUs (AMD EPYC).", "BoltzTraP2, band interpolation and Boltzmann transport (14 atoms, 11 bands, 121 irreducible k-points): 5 s on 4 vCPUs (AMD EPYC).", "BoltzTraP2, band interpolation and search for valleys (14 atoms, 11 bands, 121 irreducible k-points): 3 s on 4 vCPUs (AMD EPYC).", "Together these used 44 vCPU-minutes."]}}